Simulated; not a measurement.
{"formula": "TlYbS2", "space_group": "R-3m", "property": "dielectric response", "method": {"name": "PBEsol+U (U = 5.4 eV on Yb) perturbation theory, at 0 K", "program": "dft", "known_error": "In our tests of PBEsol on magnetic insulators, nearly all with a U, the electronic permittivity was typically 17% above the measured one (17 crystals, whose mean errors ran from 5 to 40%), and the static one typically 15% off, mostly too high, and at worst by about 43% (19, many measured at room temperature)."}, "notes": ["The values leave out spin–orbit coupling.", "The remaining notes are on the crystal's structure and ground state.", "r²SCAN binds trivalent Yb too weakly, by about 0.6 eV for each Yb atom beyond its usual error, and divalent YbCl₂ by 0.4, in our tests against measurement. It also puts Yb's filled 4f levels too high, which narrows the gap of a compound of divalent Yb or closes it.", "Beside the open 4f shell of trivalent Ce, Eu or Yb, the gap in r²SCAN usually opens at the 4f levels, and was 4 to 8 times too narrow in our tests on five oxides.", "r²SCAN can choose the wrong magnetic order, or give one to a crystal that really has none."], "values": {"static_permittivity": null, "electronic_permittivity": null, "ionic_permittivity": null, "refractive_index": null, "principal_refractive_indices": null, "birefringence": null, "reflectance_below_the_gap": null, "electronic_polarisability_Å3_per_formula_unit": null, "static_permittivity_tensor": null, "electronic_permittivity_tensor": null, "born_charges_e": null, "infrared_active_frequencies_cm-1": null, "permittivity_that_each_adds": null, "other_optical_frequencies_cm-1": null, "highest_polar_longitudinal_frequency_cm-1": null}, "structure": {"cell": {"a": 4.004, "c": 21.864}, "sites": [["Tl", "3a", 0, 0, 0], ["Yb", "3b", 0, 0, 0.5], ["S", "6c", 0, 0, 0.2325]], "relaxed_in": "r²SCAN", "starting_structure": "a calculated one from the Materials Project"}, "ground_state": {"method": "r²SCAN", "program": "dft", "energy_above_hull_meV_per_atom": 8, "magnetic_order": "antiferromagnetic"}, "notes_on_the_results": {"notes": ["No permittivity is given. In r²SCAN the gap is under 0.3 eV, so the crystal was relaxed again in PBEsol+U, with a U of 5.4 eV on Yb. These results are for that crystal, and the structure that is given is the one from which it began. The new cell is 4.3% smaller. In PBEsol+U the crystal has no gap, so it screens a steady field completely."]}, "run_times": {"this_property": ["PBEsol+U single point, 4 runs (8 atoms, spin-polarised): from 10 s to 34 s (both of those: 48 k-points) on 4 vCPUs, summing to 89 s.", "PBEsol+U single point (8 atoms, 48 k-points, spin-polarised): 23 s on 16 vCPUs (Intel Xeon).", "PBEsol+U search for the lowest filling of the orbitals, 2 runs (8 atoms, 15 k-points, spin-polarised, light settings): 14 to 93 s each on 4 vCPUs.", "PBEsol+U relaxation, 2 runs (8 atoms, spin-polarised): 68 s (200 k-points, 6 steps) and 77 s (540 k-points, 3 steps) on 16 vCPUs (Intel Xeon).", "PBEsol+U single point with band energies (8 atoms, 540 k-points, bands at 333 k-points, spin-polarised): 62 s on 16 vCPUs (Intel Xeon).", "Together these used 74 vCPU-minutes."]}}